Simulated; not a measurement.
{"series": "SiFCH3* → CH3* + SiF*, on the clean faces of conductors", "what_changes": "the face", "about": "These values are gathered from the members' own records, and the series may have further members that aren't given here. A pair of members is compared in the methods that have both. The methods disagree on it if two put it in opposite orders, each by more than any stated margin, and it's otherwise too close to tell if one is within that margin. Signs are counted likewise. A percentage is null where the mean size is within the margin. Agreement between methods doesn't show that they're right.", "quantities": [{"quantity": "the reaction's energy, in eV", "methods_and_checks": ["Plane-wave PAW DFT. rev-vdW-DF2 made the structures and vibrations, from starts that learned potentials proposed, and r²SCAN+rVV10, optB88-vdW and RPBE are single points on those structures. optB88-vdW is close kin to rev-vdW-DF2, so their agreement shows little, and RPBE has no dispersion, so it binds large fragments too weakly. A star marks what is adsorbed. Each fragment is alone in its cell on a clean face, where a film that grows is crowded and rough. Energies are electronic, with no zero-point energy unless they say so. Against 9 binding energies of H, O and small molecules on Ru, Rh and Ir, derived from measurements, the mean absolute error was 0.33 eV (29% of the mean size) in rev-vdW-DF2, 0.49 (43%) in r²SCAN+rVV10, 0.33 (29%) in optB88-vdW and 0.29 (25%) in RPBE. In rev-vdW-DF2, all of them were too strong. RPBE's error is mostly that of NH₃ and two alkanes, which it binds too weakly or not at all. In rev-vdW-DF2, 7 differences between them of over 0.2 eV (0.61 on average) were 25% off, and 100% had the right sign. So rev-vdW-DF2 missed our pass mark (0.2 eV and 25%, with differences under 50% off and 85% right in sign). Trends between faces are barely tested. No measured case had a halogen, a precursor or a large ligand, or was on Mo or a compound."], "members": [{"member": "C49-TiSi₂(021)", "rev-vdW-DF2": -0.43, "r²SCAN+rVV10": -0.45, "optB88-vdW": -0.3, "RPBE": -0.23}, {"member": "C54-TiSi₂(111)", "rev-vdW-DF2": 0.49, "r²SCAN+rVV10": 0.57, "optB88-vdW": 0.61, "RPBE": 0.62}, {"member": "CoSi(100)", "rev-vdW-DF2": 0.37, "r²SCAN+rVV10": 0.21, "optB88-vdW": 0.51, "RPBE": 0.58}, {"member": "CoSi₂(110)", "rev-vdW-DF2": -0.13, "r²SCAN+rVV10": -0.27, "optB88-vdW": 0.0, "RPBE": -0.11}, {"member": "CoSi₂(111)", "rev-vdW-DF2": 0.17, "r²SCAN+rVV10": -0.05, "optB88-vdW": 0.3, "RPBE": 0.07}, {"member": "CsCl-type RuSi(110)", "rev-vdW-DF2": 0.77, "r²SCAN+rVV10": 0.82, "optB88-vdW": 0.83, "RPBE": 0.88}, {"member": "HfSi(210)", "rev-vdW-DF2": 0.89, "r²SCAN+rVV10": 1.04, "optB88-vdW": 0.93, "RPBE": 1.21}, {"member": "Ir(111)", "rev-vdW-DF2": -0.16, "r²SCAN+rVV10": -0.24, "optB88-vdW": -0.09, "RPBE": 0.0}, {"member": "IrSi(011)", "rev-vdW-DF2": 0.14, "r²SCAN+rVV10": 0.19, "optB88-vdW": 0.18, "RPBE": -0.02}, {"member": "MnP-type RhSi(011)", "rev-vdW-DF2": 0.12, "r²SCAN+rVV10": 0.17, "optB88-vdW": 0.13, "RPBE": -0.07}, {"member": "Mo(110)", "rev-vdW-DF2": -0.79, "r²SCAN+rVV10": -0.87, "optB88-vdW": -0.72, "RPBE": -0.66}, {"member": "Mo₃Si(110)", "rev-vdW-DF2": 0.15, "r²SCAN+rVV10": 0.15, "optB88-vdW": 0.2, "RPBE": 0.17}, {"member": "Mo₅Si₃(110)", "rev-vdW-DF2": 0.34, "r²SCAN+rVV10": 0.35, "optB88-vdW": 0.41, "RPBE": 0.52}, {"member": "NbSi₂(10-12)", "rev-vdW-DF2": -0.49, "r²SCAN+rVV10": -0.57, "optB88-vdW": -0.34, "RPBE": -0.34}, {"member": "NiSi(010)", "rev-vdW-DF2": -0.39, "r²SCAN+rVV10": -0.41, "optB88-vdW": -0.31, "RPBE": -0.3}, {"member": "NiSi(111)", "rev-vdW-DF2": -0.71, "r²SCAN+rVV10": -0.91, "optB88-vdW": -0.61, "RPBE": -0.61}, {"member": "NiSi₂(111)", "rev-vdW-DF2": -0.11, "r²SCAN+rVV10": -0.14, "optB88-vdW": -0.09, "RPBE": -0.05}, {"member": "Pt(111)", "rev-vdW-DF2": -0.24, "r²SCAN+rVV10": -0.35, "optB88-vdW": -0.18, "RPBE": -0.09}, {"member": "PtSi(011)", "rev-vdW-DF2": -0.53, "r²SCAN+rVV10": -0.51, "optB88-vdW": -0.48, "RPBE": -0.3}, {"member": "Ru(0001)", "rev-vdW-DF2": -0.48, "r²SCAN+rVV10": -0.54, "optB88-vdW": -0.31, "RPBE": -0.16}, {"member": "TaSi₂(10-12)", "rev-vdW-DF2": -0.31, "r²SCAN+rVV10": -0.39, "optB88-vdW": -0.17, "RPBE": -0.06}, {"member": "Ti₅Si₃(0001)", "note": "SiFCH3* has no spin in r²SCAN+rVV10, which would make the slab a stronger magnet. Its energy includes rev-vdW-DF2's change with spin less the clean slab's, of -0.01 eV. SiFCH3* had the program's warning on its electronic state: unconfirmed state. CH3* has no spin in r²SCAN+rVV10, which would make the slab a stronger magnet. Its energy includes rev-vdW-DF2's change with spin less the clean slab's, of -0.03 eV. CH3* had the program's warning on its electronic state: unconfirmed state. SiF* has no spin in r²SCAN+rVV10, which would make the slab a stronger magnet. Its energy includes rev-vdW-DF2's change with spin less the clean slab's, of -0.02 eV. SiF* had the program's warning on its electronic state: unconfirmed state.", "rev-vdW-DF2": -0.24, "r²SCAN+rVV10": -0.23, "optB88-vdW": -0.17, "RPBE": -0.14}, {"member": "W(110)", "rev-vdW-DF2": -0.8, "r²SCAN+rVV10": -0.97, "optB88-vdW": -0.66, "RPBE": -0.64}, {"member": "ZrSi₂(021)", "rev-vdW-DF2": -0.55, "r²SCAN+rVV10": -0.57, "optB88-vdW": -0.43, "RPBE": -0.39}, {"member": "hexagonal MoSi₂(10-11)", "rev-vdW-DF2": -0.11, "r²SCAN+rVV10": -0.19, "optB88-vdW": 0.0, "RPBE": -0.12}, {"member": "tetragonal MoSi₂(110)", "rev-vdW-DF2": 0.36, "r²SCAN+rVV10": 0.34, "optB88-vdW": 0.41, "RPBE": 0.54}, {"member": "tetragonal MoSi₂(112)", "note": "SiF* moves distant atoms of the slab by up to 0.43 Å, so its energy may include a change of the face itself.", "rev-vdW-DF2": -0.08, "r²SCAN+rVV10": -0.12, "optB88-vdW": 0.01, "RPBE": -0.16}, {"member": "tetragonal WSi₂(112)", "note": "SiF* moves distant atoms of the slab by up to 0.41 Å, so its energy may include a change of the face itself.", "rev-vdW-DF2": -0.08, "r²SCAN+rVV10": -0.13, "optB88-vdW": 0.02, "RPBE": -0.14}, {"member": "δ-Ni₂Si(100)", "rev-vdW-DF2": 0.25, "r²SCAN+rVV10": 0.45, "optB88-vdW": 0.22, "RPBE": 0.1}], "agreement": {"margin": 0.05, "all methods but RPBE": {"on_each_member's_sign": {"agree": 24, "disagree": 0, "too_close_to_tell": 5}, "on_each_pair's_order": {"agree": 355, "disagree": 12, "too_close_to_tell": 39}}, "all methods": {"on_each_member's_sign": {"agree": 20, "disagree": 1, "too_close_to_tell": 8}, "on_each_pair's_order": {"agree": 325, "disagree": 28, "too_close_to_tell": 53}}, "r²SCAN+rVV10 against rev-vdW-DF2": {"on_each_member's_sign": {"agree": 28, "disagree": 0, "too_close_to_tell": 1}, "on_each_pair's_order": {"agree": 363, "disagree": 3, "too_close_to_tell": 40}, "mean_difference": -0.0359, "mean_absolute_difference_as_percent_of_the_mean_size": 21.3, "mean_absolute_difference_in_changes_between_members_as_percent_of_their_mean_size": 21.4}, "optB88-vdW against rev-vdW-DF2": {"on_each_member's_sign": {"agree": 25, "disagree": 0, "too_close_to_tell": 4}, "on_each_pair's_order": {"agree": 367, "disagree": 1, "too_close_to_tell": 38}, "mean_difference": 0.0855, "mean_absolute_difference_as_percent_of_the_mean_size": 23.8, "mean_absolute_difference_in_changes_between_members_as_percent_of_their_mean_size": 10.8}, "RPBE against rev-vdW-DF2": {"on_each_member's_sign": {"agree": 25, "disagree": 1, "too_close_to_tell": 3}, "on_each_pair's_order": {"agree": 335, "disagree": 10, "too_close_to_tell": 61}, "mean_difference": 0.0924, "mean_absolute_difference_as_percent_of_the_mean_size": 39.1, "mean_absolute_difference_in_changes_between_members_as_percent_of_their_mean_size": 30.8}}}, {"quantity": "the barrier, as the rise from the reactants to the highest of them, the top and the products, in eV", "methods_and_checks": ["Plane-wave PAW DFT. rev-vdW-DF2 made the structures and vibrations, from starts that learned potentials proposed, and r²SCAN+rVV10, optB88-vdW and RPBE are single points on those structures. optB88-vdW is close kin to rev-vdW-DF2, so their agreement shows little, and RPBE has no dispersion, so it binds large fragments too weakly. A star marks what is adsorbed. Each fragment is alone in its cell on a clean face, where a film that grows is crowded and rough. Energies are electronic, with no zero-point energy unless they say so. Against 15 barriers of small molecules on Ru, Rh, Ir and NiAl, derived from measurements (three are those of functionals that match molecular beams, one of them RPBE), the mean absolute error was 0.41 eV (46% of the mean size) in rev-vdW-DF2, 0.50 (55%) in r²SCAN+rVV10, 0.35 (39%) in optB88-vdW and 0.16 (18%) in RPBE. On average rev-vdW-DF2 put the 7 from the gas 0.56 eV (77%) too low, the 5 splittings on the surface 0.29 eV (31%) too low and the 3 recombinations 0.28 eV (22%) too high. In rev-vdW-DF2, 29 differences between them of over 0.2 eV (0.87 on average) were 58% off, and 86% had the right sign. So rev-vdW-DF2 missed our pass mark (0.2 eV and 25%, with differences under 50% off and 85% right in sign). RPBE met it. Trends between faces are barely tested. No measured case had a halogen, a precursor or a large ligand, or was on Mo or a silicide."], "members": [{"member": "C49-TiSi₂(021)", "rev-vdW-DF2": 1.17, "r²SCAN+rVV10": 1.23, "optB88-vdW": 1.23, "RPBE": 1.31}, {"member": "C54-TiSi₂(111)", "note": "The top moves an atom of the slab by 0.91 Å, so it doesn't simply lie on the face as that was cut.", "rev-vdW-DF2": 1.43, "r²SCAN+rVV10": 1.48, "optB88-vdW": 1.47, "RPBE": 1.38}, {"member": "CoSi(100)", "rev-vdW-DF2": 0.87, "r²SCAN+rVV10": 0.76, "optB88-vdW": 0.98, "RPBE": 1.08}, {"member": "CoSi₂(110)", "rev-vdW-DF2": 0.92, "r²SCAN+rVV10": 0.94, "optB88-vdW": 1.02, "RPBE": 0.96}, {"member": "CoSi₂(111)", "rev-vdW-DF2": 1.36, "r²SCAN+rVV10": 1.39, "optB88-vdW": 1.41, "RPBE": 1.44}, {"member": "CsCl-type RuSi(110)", "rev-vdW-DF2": 1.17, "r²SCAN+rVV10": 1.21, "optB88-vdW": 1.16, "RPBE": 1.22}, {"member": "HfSi(210)", "r²SCAN+rVV10": 1.45, "optB88-vdW": 1.36, "RPBE": 1.38}, {"member": "Ir(111)", "rev-vdW-DF2": 0.39, "r²SCAN+rVV10": 0.29, "optB88-vdW": 0.49, "RPBE": 0.57}, {"member": "IrSi(011)", "rev-vdW-DF2": 0.9, "r²SCAN+rVV10": 0.94, "optB88-vdW": 0.97, "RPBE": 0.92}, {"member": "MnP-type RhSi(011)", "rev-vdW-DF2": 0.9, "r²SCAN+rVV10": 0.95, "optB88-vdW": 0.95, "RPBE": 0.9}, {"member": "Mo(110)", "rev-vdW-DF2": 0.29, "r²SCAN+rVV10": 0.28, "optB88-vdW": 0.32, "RPBE": 0.37}, {"member": "Mo₃Si(110)", "rev-vdW-DF2": 1.03, "r²SCAN+rVV10": 1.05, "optB88-vdW": 1.11, "RPBE": 1.09}, {"member": "Mo₅Si₃(110)", "rev-vdW-DF2": 1.48, "r²SCAN+rVV10": 1.56, "optB88-vdW": 1.55, "RPBE": 1.63}, {"member": "NbSi₂(10-12)", "rev-vdW-DF2": 0.83, "r²SCAN+rVV10": 0.92, "optB88-vdW": 0.95, "RPBE": 1.11}, {"member": "NiSi(010)", "rev-vdW-DF2": 0.56, "r²SCAN+rVV10": 0.54, "optB88-vdW": 0.67, "RPBE": 0.74}, {"member": "NiSi(111)", "rev-vdW-DF2": 0.94, "r²SCAN+rVV10": 0.82, "optB88-vdW": 1.1, "RPBE": 1.16}, {"member": "NiSi₂(111)", "rev-vdW-DF2": 1.23, "r²SCAN+rVV10": 1.23, "optB88-vdW": 1.3, "RPBE": 1.32}, {"member": "Pt(111)", "rev-vdW-DF2": 0.54, "r²SCAN+rVV10": 0.45, "optB88-vdW": 0.65, "RPBE": 0.73}, {"member": "PtSi(011)", "rev-vdW-DF2": 1.07, "r²SCAN+rVV10": 1.08, "optB88-vdW": 1.17, "RPBE": 1.31}, {"member": "Ru(0001)", "rev-vdW-DF2": 0.25, "r²SCAN+rVV10": 0.21, "optB88-vdW": 0.33, "RPBE": 0.44}, {"member": "TaSi₂(10-12)", "rev-vdW-DF2": 0.84, "r²SCAN+rVV10": 0.94, "optB88-vdW": 0.97, "RPBE": 1.16}, {"member": "Ti₅Si₃(0001)", "note": "SiFCH3* has no spin in r²SCAN+rVV10, which would make the slab a stronger magnet. Its energy includes rev-vdW-DF2's change with spin less the clean slab's, of -0.01 eV. SiFCH3* had the program's warning on its electronic state: unconfirmed state. CH3* has no spin in r²SCAN+rVV10, which would make the slab a stronger magnet. Its energy includes rev-vdW-DF2's change with spin less the clean slab's, of -0.03 eV. CH3* had the program's warning on its electronic state: unconfirmed state. SiF* has no spin in r²SCAN+rVV10, which would make the slab a stronger magnet. Its energy includes rev-vdW-DF2's change with spin less the clean slab's, of -0.02 eV. SiF* had the program's warning on its electronic state: unconfirmed state. The top has no spin in r²SCAN+rVV10, which would make the slab a stronger magnet. Its energy includes rev-vdW-DF2's change with spin less the clean slab's, of -0.01 eV. The top had the program's warning on its electronic state: unconfirmed state.", "rev-vdW-DF2": 1.45, "r²SCAN+rVV10": 1.6, "optB88-vdW": 1.43, "RPBE": 1.49}, {"member": "W(110)", "rev-vdW-DF2": 0.34, "r²SCAN+rVV10": 0.32, "optB88-vdW": 0.38, "RPBE": 0.4}, {"member": "ZrSi₂(021)", "rev-vdW-DF2": 1.32, "r²SCAN+rVV10": 1.42, "optB88-vdW": 1.39, "RPBE": 1.47}, {"member": "hexagonal MoSi₂(10-11)", "rev-vdW-DF2": 1.11, "r²SCAN+rVV10": 1.11, "optB88-vdW": 1.18, "RPBE": 1.2}, {"member": "tetragonal MoSi₂(110)", "rev-vdW-DF2": 0.69, "r²SCAN+rVV10": 0.66, "optB88-vdW": 0.74, "RPBE": 0.85}, {"member": "tetragonal MoSi₂(112)", "note": "SiF* moves distant atoms of the slab by up to 0.43 Å, so its energy may include a change of the face itself.", "rev-vdW-DF2": 1.15, "r²SCAN+rVV10": 1.17, "optB88-vdW": 1.27, "RPBE": 1.21}, {"member": "tetragonal WSi₂(112)", "note": "SiF* moves distant atoms of the slab by up to 0.41 Å, so its energy may include a change of the face itself.", "rev-vdW-DF2": 1.21, "r²SCAN+rVV10": 1.22, "optB88-vdW": 1.33, "RPBE": 1.28}, {"member": "δ-Ni₂Si(100)", "rev-vdW-DF2": 0.57, "r²SCAN+rVV10": 0.67, "optB88-vdW": 0.61, "RPBE": 0.58}]}]}